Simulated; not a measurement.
{"formula": "BaZnO2", "space_group": "P3_121", "property": "point defect", "of": {"defect": "O vacancy"}, "method": {"name": "HSE06 supercell at one k-point, with the atoms held where r²SCAN left them after a search in PBEsol, and corrected for its size", "program": "VASP 6.6.1, with our DFT code for the band gap and the permittivities, and pydefect 0.10.1 for the correction", "known_error": "Seven anion vacancies' levels were 0.5 eV from measured ones on average."}, "notes": ["Charges from +2 to 0 were calculated, in a supercell of 72 atoms whose images lie 10.2 Å apart. There, at one mean-value k-point, away from Γ, VASP relaxed seven defect structures with PBEsol, and then, with r²SCAN, the best at each charge that the defect held. A relaxation stops, often at its first step in the second functional, once it is predicted to gain under 4 meV more in the first or 8 meV in the second, and that gain is counted. One that runs out of steps may have up to 50 meV left. The size correction (after Kumagai and Oba) uses a static permittivity of 13.2 to 14.4 by axis.", "The remaining notes are on the crystal's structure and ground state.", "The gap in r²SCAN is typically 20 to 30% too narrow, by our tests."], "caution": "Some of these results are doubtful; see the notes after them.", "values": {"host_band_gap_eV": 3.94, "stable_charges": [2, 1, 0], "further_charges_may_be_stable": true, "transition_levels": [{"charges": "+2/+1", "above_valence_band_eV": 2.06, "below_conduction_band_eV": 1.88}, {"charges": "+1/0", "above_valence_band_eV": 2.33, "below_conduction_band_eV": 1.61}]}, "structure": {"cell": {"a": 5.88, "c": 6.729}, "sites": [["Ba", "3a", 0.3458, 0, "1/3"], ["Zn", "3b", 0.4162, 0, "5/6"], ["O", "6c", 0.1269, 0.7035, 0.9592]], "relaxed_in": "r²SCAN", "starting_structure": "a measured one from the Crystallography Open Database"}, "ground_state": {"method": "r²SCAN", "program": "our DFT code", "energy_above_hull_meV_per_atom": 0, "magnetic_order": "none"}, "notes_on_the_results": {"notes": ["VASP then ran HSE06 on three of the defect's structures and on the perfect cell, with the atoms held. Those are the states that were stable in r²SCAN or might become so, and the hybrid hasn't tested any other charge. The valence-band top is the perfect cell's highest level, moved by r²SCAN's step from its k-point to the true top, and the gap of 3.9 eV is HSE06's by our DFT code.", "As the Fermi level rises through the gap, the defect's charge goes from +2 to +1, then 0. (+2/+1) lies 2.06 eV above the valence-band top and 1.88 eV below the conduction-band bottom. (+1/0) lies 2.33 eV above the valence-band top and 1.61 eV below the conduction-band bottom. No negative state was found to be stable in the gap.", "Counting from the valence-band top, the study from r²SCAN's energies, in the same gap, has (+2/+1) at 2.01 eV; (+1/0) at 2.37 eV.", "At a charge of +2, its 2 nearest Zn (at first 1.92 to 2.02 Å away) move about 0.35 Å outwards. At a charge of +1, with one unpaired electron and 32% of the atoms' spin on one Zn, its 2 nearest Zn (at first 1.92 to 2.02 Å away) move by up to 0.2 Å outwards. At a charge of 0, its 2 nearest Zn (at first 1.92 to 2.02 Å away) move about 0.35 Å inwards.", "No run was made at a negative charge, since the search stops where PBEsol shows no level of the defect's own for more electrons, so such a state isn't ruled out.", "HSE06 often makes so wide a gap too narrow, by a few tenths of an eV or, in the widest, by over 2 eV, so levels may lie further from one edge or both than is given, and one just inside the true gap may be missed."]}, "run_times": {"this_property": ["Our DFT code, r²SCAN single point (12 atoms, 4×4×4 k-mesh): 11 s on 4 vCPUs (Intel Xeon Platinum 8488C).", "Our DFT code, HSE06 single point with band energies (12 atoms, 4×4×4 k-mesh, bands at 1 k-point): 26 s on 16 vCPUs (AMD EPYC).", "Our DFT code, r²SCAN single point with band energies (12 atoms, 5×5×5 k-mesh, bands at 4 k-points): 8 s on 4 vCPUs (AMD EPYC 9R45).", "Our DFT code, r²SCAN DFPT Γ-point phonons, permittivity and Born charges with their ground state (12 atoms, 100 k-points, 100-point k-mesh for the density and further k-points of its own for the field's response): 86 s on 4 vCPUs (AMD EPYC 9R45).", "pydefect, finite-size charge corrections, 8 runs: 2 to 3 s each on 4 vCPUs, summing to 18 s.", "Its runs, timed or not, include those on the perfect crystal, and the semilocal search for the defect's structures."]}}